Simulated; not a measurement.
{"formula": "K2AgMnBr5", "space_group": "Cmc2_1", "property": "magnetic ground state among collinear orders", "method": {"name": "r²SCAN+U+rVV10 (U = 1.7 eV on Mn)", "program": "dft", "known_error": "On oxides and halides with a U in our tests, it told rightly whether a magnet has a net moment or is an antiferromagnet in 158 of 184, missed measured ordered moments by 0.3 μB on average, and gave an order to 10 of 11 that really have none. Its competing phases and elements may have used any of our builds. Put on one zero, their energies agreed within 0.13 meV per atom in nine of ten, but about one magnetic run in fifty ended in another state."}, "notes": ["The moments are spins alone, and a site's is that within a sphere whose radius is about 0.4 of its atom's shortest bond.", "In our tests on five chlorides and bromides, the gap in r²SCAN with a U was up to 1.5 eV too narrow."], "caution": "Some of these results are doubtful; see the notes after them.", "values": {"magnetic_order": "antiferromagnetic", "kind_of_order_is_decided_in_this_method": true, "net_moment_μB_per_formula_unit": 0.0, "site_moments_μB": {"Mn": [4.49, -4.49]}, "list_of_orders": [{"order": "the ground state's order (spins opposed in all of the Mn–Mn pairs at 4.34 Å, none at 7.20 Å and half at 8.96 Å)", "energy_meV_per_magnetic_atom": -10.5}, {"order": "spins opposed in all of the Mn–Mn pairs at 4.34 Å, half at 7.20 Å and half at 8.96 Å", "energy_meV_per_magnetic_atom": -10.3}, {"order": "spins opposed in all of the Mn–Mn pairs at 4.34 Å, all at 7.20 Å and half at 8.96 Å", "energy_meV_per_magnetic_atom": -10.1}, {"order": "spins opposed in none of the Mn–Mn pairs at 4.34 Å, all at 7.20 Å and all at 8.96 Å", "energy_meV_per_magnetic_atom": -0.7}, {"order": "parallel spins", "energy_meV_per_magnetic_atom": 0}]}, "structure": {"cell": {"a": 4.338, "b": 19.233, "c": 12.499}, "sites": [["K", "4a", 0, 0.1076, 0], ["K", "4a", 0, 0.1288, 0.3737], ["Ag", "4a", 0, 0.2277, 0.7018], ["Mn", "4a", 0, 0.4072, 0.1589], ["Br", "4a", 0, 0.0373, 0.7351], ["Br", "4a", 0, 0.3144, 0.3317], ["Br", "4a", 0, 0.2939, 0.0436], ["Br", "4a", 0, 0.3645, 0.6877], ["Br", "4a", 0, 0.4794, 0.983]], "relaxed_in": "r²SCAN+U+rVV10 (U = 1.7 eV on Mn)", "starting_structure": "a calculated one from the Alexandria database"}, "ground_state": {"method": "r²SCAN+U+rVV10", "program": "dft", "energy_above_hull_meV_per_atom": 25}, "notes_on_the_results": {"notes": ["By their coarse meshes of k-points, the list's energies can be several meV off.", "The crystal's relaxation moved far from the starting structure.", "Spins are opposed in all of the Mn–Mn pairs at 4.34 Å.", "This is the lowest state found from 13 collinear starts. The list's distances and energies, per Mn, are from rougher runs with fewer k-points, on the structure relaxed from parallel spins. With the full k-points, and relaxed only where that promised a gain, this state lies 10.5 meV per Mn below parallel spins. Relaxing this order promised next to no gain, so its structure is the one to which the parallel start relaxed. The list leaves out further states, from −0.4 up."]}}